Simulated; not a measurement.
{"formula": "ZrPd5Pt2", "space_group": "Pbam", "property": "electric field gradients and quadrupole couplings", "method": {"name": "r²SCAN", "program": "our DFT code", "known_error": "These runs use's own PAW data, which differ from the ground state's."}, "notes": ["The gradients are for atoms at rest. Vzz is the tensor's principal value of largest size. A coupling is the size of eQVzz/h, for the isotope's tabulated quadrupole moment Q (Stone, IAEA, INDC(NDS)-0833, 2021). A site's number counts its element's sites in the structure's order.", "Spin–orbit coupling is left out, which can move the gradients at and beside Pt. In our tests it moved some heavy elements' by next to nothing, and Bi's in Bi₂Se₃ by over half.", "We haven't compared a gradient at Pt with measurement, so the known error doesn't cover it."], "caution": "Some of these results are doubtful; see the notes after them.", "structure": {"cell": {"a": 5.596, "b": 11.208, "c": 3.976}, "sites": [["Zr", "2a", 0, 0, 0], ["Pd", "2c", 0, 0.5, 0], ["Pd", "4g", 0.0041, 0.247, 0], ["Pd", "4h", 0.2502, 0.8738, 0.5], ["Pt", "4h", 0.2479, 0.6231, 0.5]], "relaxed_in": "r²SCAN", "starting_structure": "a calculated one from the Alexandria database"}, "values": {"sites": {"Zr": {"Vzz_1e21_V_per_m2": 3.67, "asymmetry": 0.01, "isotope": "91Zr", "quadrupole_coupling_size_MHz": 15.6, "highest_NQR_line_MHz": 4.69}, "Pd1": {"Vzz_1e21_V_per_m2": 9.38, "asymmetry": 0.17, "isotope": "105Pd", "quadrupole_coupling_size_MHz": 150, "highest_NQR_line_MHz": 44.6}, "Pd2": {"Vzz_1e21_V_per_m2": 2.78, "asymmetry": 0.04, "isotope": "105Pd", "quadrupole_coupling_size_MHz": 44.4, "highest_NQR_line_MHz": 13.3}, "Pd3": {"Vzz_1e21_V_per_m2": -3.71, "asymmetry": 0.92, "isotope": "105Pd", "quadrupole_coupling_size_MHz": 59.2, "highest_NQR_line_MHz": 15.9}, "Pt": {"Vzz_1e21_V_per_m2": -6.9, "asymmetry": 0.78, "Vzz_axis": "at 46° to its shortest bond (to Pd)"}}}, "ground_state": {"method": "r²SCAN", "program": "our DFT code", "energy_above_hull_meV_per_atom": 17, "magnetic_order": "none"}, "notes_on_the_results": {"notes": ["By Löwdin's projections in our DFT code, Pt's d orbitals hold 9.02 electrons, and dxy + dx²−y² − (dxz + dyz)/2 − dz² is +0.01, with z along the axis of Vzz. These counts move charge from anions to cations, so they compare only between sites with like neighbours, and to about 0.03 electron. A positive imbalance makes Vzz more positive, but uneven p orbitals, which aren't counted, often outweigh it.", "The gradient at Pd1, Pd2, Pd3 and Pt is what is left of large parts that cancel. In our repeats of gradients over 0.3 × 10²¹ V/m² that passed our other checks, our DFT code's and VASP's sizes differed by over a quarter at 3 of 36 sites of Pd.", "At Zr, Pd1, Pd2 and Pd3, a coarser mesh of k-points may change the gradient by up to a quarter, or by 0.04 × 10²¹ V/m² where it is small.", "Where the asymmetry is near 1, Vzz's sign and axis say little."]}, "run_times": {"this_property": ["Our DFT code, r²SCAN single point with electric field gradients (16 atoms, 704 k-points): 1.9 min on 4 vCPUs (Intel Xeon).", "Our DFT code, r²SCAN single point with electric field gradients on a coarser k-mesh as a check (16 atoms, 378 k-points): 2.8 min on 4 vCPUs (Intel Xeon).", "Our DFT code, r²SCAN single point (16 atoms, 378 k-points): 14 s on 16 vCPUs (AMD EPYC).", "Together these used 23 vCPU-minutes."]}}